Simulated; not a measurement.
{"material": "amorphous LaAlO₃", "defect": "Pb in place of Al", "method": "These results are calculated by density functional theory, in the hybrid HSE06 unless a key names another functional. The film is modelled by 6 periodic cells, with no surface, which were chosen from 8 for a low energy and a wide gap. First the learned potential PET-MAD-S 1.6 quenched them from the melt at about 60 K/ps, with springs to keep hot anions from pairing. r²SCAN then aged each by keeping whichever of over 100 local disturbances lowered it, and r²SCAN+rVV10 relaxed it to zero stress. Plain r²SCAN then relaxed its atoms once more. Each site is a random Al atom of a cell. The film only relaxes about the defect, and isn't melted or annealed with it, so an impurity that was there during growth may be bonded otherwise. Our plane-wave PAW DFT code relaxed each charge at fixed volume and spin, first in r²SCAN (500 eV) from distorted starts and from the neighbouring charges' structures, and then in HSE06 (450 eV) from the best of those, at the k-point (¼, ¼, ¼), with Γ too for the band edges. Spin–orbit coupling and zero-point motion are left out. Charged cells have Kumagai and Oba's correction, and vertical levels that of Gake et al., both in our own code, with the film's dielectric constants from perturbation theory in r²SCAN, at Γ in one to three of its cells.", "known_error": "In our tests, mostly on vacancies, H and main-group guests in oxides and nitrides, a site's thermodynamic level in HSE06 moved by 0.05 eV in VASP at the same structures (root mean square), by 0.2 in a cell four times as large, and by 0.2 with 60% more starts, which moved a mean of six sites by 0.1. Most hardly moved, and a few by 1 eV or more. Those starts moved HSE06's vertical levels by 0.4 eV, and formation energies in both HSE06 and r²SCAN by 0.2, apart from two sites in Si₃N₄. Where we compared them, HSE06's gaps of such cells lay from about 1.5 eV under measured ones (SiO₂ and AlN) to about 1 over (Nb₂O₅), so whether a level near an edge is in a real film's gap isn't settled.", "check_against_measurements": "In HSE06, eleven vertical levels in amorphous oxides were 0.9 eV from measured absorption, photoemission and detrapping energies (root mean square), which misses our bar of 0.6, though an absorption also has the attraction that these leave out. The error in a change was 1.2 eV, against 2.1 for predicting none. HSE06's thermodynamic levels in two silicate glasses failed against redox potentials in melts: under 80% of pairs were in order, and changes were worse than predicting none. A melt compensates each charge and these cells don't, and the errors follow the defect's charge, by about 1 eV for each unit.", "definitions": "A level is the Fermi level at which two relaxed charges are equal in energy, whatever barrier lies between them. A vertical level keeps the atoms of its first charge, and has no attraction between electron and hole. Each method's edges are its own highest filled and lowest empty levels of the same cell with nothing added. They can be tail states, and they and the film's own traps can lie on the miscoordinated atoms that a fast quench leaves. U is the level at which a charge gains an electron less that at which it loses one. It is given only at sites where every carrier is on or beside the defect, and the spin on the Pb changes in both steps with no bond between anions made or broken, so its mean needn't be the difference of the mean levels. A carrier counts as spread if under about half of it lies in a sphere of 15 atoms' volume. So small a cell can't hold a shallow, hydrogen-like state. A state with no unpaired electron is spin-restricted. Each method has its own state of each charge, which is the lowest that it found, except that one with a spread carrier has to be 0.7 eV lower to count, and one with a carrier trapped elsewhere 0.5 eV. Charges that weren't tried can be lower, as the film itself can trap further carriers. A bond is any contact within 0.45 Å of the covalent radii's sum that no third atom bridges at over 80°. Formation energies have the Fermi level at the method's own valence edge, and exchange atoms with fcc Pb and fcc Al. They leave out what the glass itself gained, where undoing the defect shows a gain. If the Pb held all the change, its formal valence would be the charge plus 3. An atom's spin or share is that in its Voronoi cell.", "charges_tried": ["+1", "0", "−1"], "site": "4 of 6", "place_angstrom": [3.5, 7.81, 3.26], "bonds_of_the_Al_that_was_there_in_r2scan": "O at 1.75, O at 1.75, O at 1.75, O at 1.82 Å", "the_host_cells_atoms_by_number_of_bonds_in_r2scan": {"Al": {"4": 18, "5": 3}, "La": {"5": 1, "6": 6, "7": 10, "8": 4}, "O": {"3": 24, "4": 37, "5": 2}}, "structure_before_relaxing_made_from_the_r2scan_host": {"lattice_angstrom": [[11.902, 0.351, 0.035], [0.346, 11.219, -0.423], [0.026, -0.409, 11.36]], "positions_angstrom": {"Al1": [9.3, 8.89, 8.03], "Al2": [11.75, 7.16, 7.25], "Al3": [11.86, 4.49, 6.2], "Al4": [4.35, 1.67, 6.8], "Al5": [8.43, 8.56, 0.82], "Al6": [2.98, 4.96, 9.39], "Al7": [7.0, 9.37, 9.69], "Al8": [3.85, 4.18, 2.3], "Al9": [6.9, 2.57, 5.66], "Al10": [11.81, 8.93, 9.89], "Al11": [4.44, 10.61, 8.64], "Al12": [4.52, 2.49, 10.44], "Al13": [7.47, 3.2, 0.11], "Al14": [6.92, 3.77, 2.6], "Al15": [9.24, 3.97, 4.76], "Al16": [11.14, 1.96, 3.05], "Al17": [2.06, 10.48, 10.51], "Al18": [3.44, 1.39, 0.8], "Al19": [4.9, 1.44, 3.65], "Al20": [9.99, 2.93, 9.36], "La21": [5.13, 9.78, 1.43], "La22": [1.77, 1.89, 4.65], "La23": [2.36, 7.33, 0.39], "La24": [8.06, 5.72, 7.54], "La25": [3.8, 4.68, 5.91], "La26": [9.76, 8.42, 4.97], "La27": [6.03, 10.13, 5.41], "La28": [9.62, 0.05, 11.1], "La29": [11.67, 9.86, 2.2], "La30": [1.97, 9.15, 6.77], "La31": [8.18, 0.57, 3.15], "La32": [9.5, 5.98, 2.02], "La33": [11.05, 5.88, 10.09], "La34": [6.25, 5.96, 11.46], "La35": [5.01, 7.25, 8.21], "La36": [10.38, 0.74, 6.16], "La37": [7.34, 1.38, 8.5], "La38": [1.22, 1.65, 8.37], "La39": [0.93, 6.02, 3.69], "La40": [6.2, 6.78, 4.0], "La41": [1.05, 3.59, 0.58], "O42": [6.67, 6.02, 9.24], "O43": [5.27, 9.36, 9.53], "O44": [6.36, 11.12, 3.05], "O45": [8.87, 2.27, 10.58], "O46": [7.46, 8.31, 5.11], "O47": [4.96, 0.54, 7.99], "O48": [7.23, 2.28, 1.58], "O49": [0.37, 2.91, 2.79], "O50": [3.19, 5.73, 7.82], "O51": [6.2, 2.88, 10.28], "O52": [7.64, 4.69, 0.99], "O53": [12.26, 10.57, 10.26], "O54": [4.11, 6.01, 10.33], "O55": [9.74, 10.0, 6.77], "O56": [2.66, 10.66, 8.82], "O57": [8.08, 4.72, 3.63], "O58": [3.86, 3.14, 0.79], "O59": [9.28, 10.05, 1.13], "O60": [11.23, 5.34, 0.81], "O61": [9.39, 4.5, 8.97], "O62": [1.52, 5.15, 10.35], "O63": [2.8, 2.41, 6.84], "O64": [12.05, 8.43, -0.02], "O65": [2.43, 5.17, 1.93], "O66": [9.97, 7.36, 7.38], "O67": [11.64, 3.03, 9.91], "O68": [3.3, 3.22, 9.47], "O69": [9.7, 1.56, 8.29], "O70": [3.51, 6.43, 4.32], "O71": [8.2, 3.64, 6.13], "O72": [6.38, 2.58, 3.97], "O73": [10.9, 7.7, 3.02], "O74": [7.8, 10.93, 9.62], "O75": [3.91, 0.74, 2.31], "O76": [11.94, 5.48, 7.62], "O77": [9.17, 7.18, 0.04], "O78": [2.93, 9.75, 0.13], "O79": [1.45, 4.36, 5.23], "O80": [5.48, 4.82, 2.44], "O81": [4.25, 0.88, 5.23], "O82": [11.83, 2.78, 6.47], "O83": [4.68, 8.94, 3.89], "O84": [0.63, 7.84, 8.44], "O85": [10.08, 10.42, 3.91], "O86": [5.85, 6.05, 6.28], "O87": [10.1, 9.11, 9.56], "O88": [4.31, 0.71, 10.6], "O89": [1.86, 8.15, 2.77], "O90": [4.45, 7.54, 1.73], "O91": [7.6, 8.51, 8.27], "O92": [3.75, 3.02, 3.64], "O93": [6.97, 8.97, -0.08], "O94": [0.71, -0.14, 6.87], "O95": [4.27, 9.36, 7.08], "O96": [5.56, 2.94, 6.74], "O97": [7.63, 7.64, 2.16], "O98": [1.78, 1.26, 0.33], "O99": [10.35, 1.06, 1.81], "O100": [12.06, 0.73, 3.94], "O101": [12.3, 7.82, 5.73], "O102": [7.41, 0.93, 6.06], "O103": [10.54, 5.09, 5.1], "O104": [9.74, 2.4, 4.11], "Pb105": [3.5, 7.81, 3.26]}}, "gap_in_hse06_ev": 5.37, "gap_in_r2scan_ev": 4.31, "levels": [{"charges": "+1/0", "above_valence_edge_in_hse06_ev": 2.18, "below_conduction_edge_in_hse06_ev": 3.19, "above_valence_edge_in_r2scan_ev": 1.33}, {"charges": "0/−1", "above_valence_edge_in_hse06_ev": 1.85, "below_conduction_edge_in_hse06_ev": 3.52, "above_valence_edge_in_r2scan_ev": 1.15}, {"charges": "+1/−1", "above_valence_edge_in_hse06_ev": 2.02, "below_conduction_edge_in_hse06_ev": 3.36, "above_valence_edge_in_r2scan_ev": 1.24}], "vertical_levels": [{"from_charge": "+1", "to_charge": "0", "above_valence_edge_in_hse06_ev": 3.84, "below_conduction_edge_in_hse06_ev": 1.53}, {"from_charge": "0", "to_charge": "+1", "above_valence_edge_in_hse06_ev": 0.62, "below_conduction_edge_in_hse06_ev": 4.75}, {"from_charge": "0", "to_charge": "−1", "above_valence_edge_in_hse06_ev": 3.34, "below_conduction_edge_in_hse06_ev": 2.03}, {"from_charge": "−1", "to_charge": "0", "above_valence_edge_in_hse06_ev": 0.56, "below_conduction_edge_in_hse06_ev": 4.81}], "u_by_charge_in_hse06_ev": {"0": -0.33}, "gained_by_the_glass_itself_in_hse06_ev": 0.06, "gained_by_the_glass_itself_in_r2scan_ev": 0.1, "states_in_hse06": [{"charge": "+1", "unpaired_electrons": 0, "lowest_of_the_charges_tried_at_fermi_levels": "below 2.02 eV", "formation_energy_in_r2scan_ev": 4.6, "correction_included_in_hse06_ev": 0.23, "bonds_of_the_added_Pb": "O at 2.03, O at 2.03, O at 2.06, O at 2.08 Å", "unpaired_electrons_tried_in_either_method": [0], "starts": {"HSE06": 1, "r²SCAN": 11}, "largest_force_ev_per_angstrom": 0.016, "relaxed_positions_of_atoms_that_moved_over_0.15_angstrom": {"Al1": [9.6, 8.91, 8.01], "Al2": [11.79, 6.99, 7.3], "Al5": [8.44, 8.67, 0.58], "Al7": [7.07, 9.46, 9.39], "Al10": [11.76, 8.81, 10.11], "Al11": [4.53, 10.9, 8.92], "Al12": [4.48, 2.55, 10.61], "Al18": [3.42, 1.33, 0.94], "La21": [5.3, 9.69, 1.45], "La23": [2.56, 7.33, 0.56], "La24": [7.99, 5.81, 7.38], "La27": [6.42, 10.14, 5.35], "La30": [1.28, 9.38, 7.32], "La32": [9.42, 6.12, 1.96], "La34": [6.3, 6.09, 11.24], "La35": [4.74, 7.21, 8.06], "La37": [7.27, 1.54, 8.56], "La38": [1.22, 1.85, 8.32], "La40": [6.09, 6.84, 3.74], "O42": [6.63, 6.37, 8.99], "O43": [5.35, 9.4, 9.0], "O44": [6.5, 11.11, 3.11], "O46": [7.6, 8.21, 4.96], "O50": [3.13, 5.51, 7.82], "O51": [6.12, 3.0, 10.34], "O53": [12.39, 10.44, 9.96], "O55": [10.55, 9.89, 6.9], "O56": [2.78, 10.8, 8.83], "O58": [3.81, 3.08, 0.93], "O64": [12.17, 8.59, 0.28], "O68": [3.2, 3.17, 9.62], "O70": [3.42, 6.29, 4.32], "O76": [11.93, 5.31, 7.63], "O78": [3.1, 9.74, 0.02], "O80": [5.43, 4.77, 2.59], "O81": [4.35, 0.75, 5.27], "O83": [4.96, 8.95, 3.86], "O84": [0.43, 7.49, 8.73], "O86": [5.73, 6.13, 6.2], "O88": [4.4, 0.74, 10.77], "O89": [1.76, 8.31, 2.95], "O90": [4.75, 7.53, 1.41], "O91": [7.86, 8.93, 7.91], "O93": [7.01, 9.07, -0.38], "O94": [0.74, 0.1, 6.85], "O95": [3.43, 8.81, 6.43], "O97": [7.57, 7.81, 1.91], "O101": [12.42, 7.74, 5.86], "Pb105": [3.08, 8.31, 4.5]}}, {"charge": "0", "unpaired_electrons": 1, "carriers": "on or beside the defect", "formation_energy_in_r2scan_ev": 5.93, "bonds_of_the_added_Pb": "O at 2.13, O at 2.14, O at 2.22, O at 2.24 Å", "atoms_with_most_spin": [{"atom": "O95", "spin": 0.3, "from_the_added_atom_angstrom": 2.2, "bonds": "Pb at 2.24, La at 2.39, La at 2.47 Å"}, {"atom": "Pb105", "spin": 0.28}, {"atom": "O89", "spin": 0.26, "from_the_added_atom_angstrom": 2.2, "bonds": "Pb at 2.22, La at 2.43, La at 2.48, La at 2.51 Å"}], "unpaired_electrons_tried_in_either_method": [1], "starts": {"HSE06": 1, "r²SCAN": 13}, "largest_force_ev_per_angstrom": 0.03, "relaxed_positions_of_atoms_that_moved_over_0.15_angstrom": {"Al1": [9.54, 8.95, 7.98], "Al2": [11.72, 7.01, 7.28], "Al5": [8.45, 8.66, 0.6], "Al7": [7.06, 9.49, 9.43], "Al10": [11.74, 8.83, 10.05], "Al11": [4.51, 10.89, 8.92], "Al12": [4.48, 2.54, 10.6], "Al18": [3.41, 1.33, 0.94], "La21": [5.31, 9.69, 1.45], "La23": [2.55, 7.35, 0.54], "La24": [8.0, 5.76, 7.35], "La27": [6.35, 10.12, 5.39], "La30": [1.42, 9.33, 7.26], "La32": [9.42, 6.1, 1.98], "La34": [6.32, 6.1, 11.23], "La35": [4.78, 7.21, 8.05], "La37": [7.27, 1.52, 8.56], "La38": [1.22, 1.83, 8.33], "La40": [6.01, 6.87, 3.76], "O42": [6.68, 6.38, 8.99], "O43": [5.34, 9.4, 9.08], "O46": [7.56, 8.21, 4.99], "O50": [3.13, 5.52, 7.82], "O53": [12.37, 10.47, 9.97], "O55": [10.49, 9.9, 6.85], "O56": [2.76, 10.81, 8.84], "O64": [12.13, 8.55, 0.19], "O68": [3.21, 3.16, 9.61], "O74": [7.76, 11.1, 9.67], "O76": [11.9, 5.34, 7.61], "O78": [3.06, 9.76, 0.02], "O80": [5.42, 4.77, 2.61], "O81": [4.34, 0.76, 5.27], "O83": [5.01, 8.98, 3.8], "O84": [0.42, 7.53, 8.66], "O88": [4.39, 0.74, 10.77], "O89": [1.71, 8.2, 2.72], "O90": [4.77, 7.54, 1.38], "O91": [7.81, 9.03, 7.9], "O93": [7.02, 9.06, -0.36], "O94": [0.72, 0.06, 6.9], "O95": [3.67, 8.87, 6.59], "O97": [7.59, 7.8, 1.94], "Pb105": [3.03, 8.56, 4.47]}}, {"charge": "−1", "unpaired_electrons": 0, "carriers": "on or beside the defect", "lowest_of_the_charges_tried_at_fermi_levels": "above 2.02 eV", "formation_energy_in_r2scan_ev": 7.08, "correction_included_in_hse06_ev": -0.06, "bonds_of_the_added_Pb": "O at 2.15, O at 2.22, O at 2.25, La at 3.11 Å", "unpaired_electrons_tried_in_either_method": [0, 2], "starts": {"HSE06": 1, "r²SCAN": 30}, "largest_force_ev_per_angstrom": 0.037, "relaxed_positions_of_atoms_that_moved_over_0.15_angstrom": {"Al11": [4.52, 10.88, 8.96], "La23": [2.53, 7.33, 0.51], "La30": [1.85, 9.23, 7.18], "La34": [6.3, 6.04, 11.29], "La35": [4.93, 7.23, 8.07], "La40": [5.94, 6.92, 3.78], "O42": [6.69, 6.16, 9.05], "O43": [5.3, 9.41, 9.33], "O55": [9.95, 9.97, 6.76], "O56": [2.76, 10.79, 8.9], "O70": [3.38, 6.56, 4.45], "O80": [5.44, 4.81, 2.58], "O83": [4.96, 9.03, 3.7], "O84": [0.52, 7.68, 8.55], "O88": [4.39, 0.76, 10.79], "O89": [1.64, 8.11, 2.57], "O90": [4.76, 7.55, 1.37], "O91": [7.65, 8.69, 8.1], "O93": [7.01, 9.01, -0.24], "O94": [0.66, -0.09, 7.04], "O95": [4.12, 9.05, 6.71], "Pb105": [2.92, 8.73, 4.31]}}]}